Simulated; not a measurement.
{"material": "amorphous Ti₄₉Ta₃₁Al₂₀ oxide", "nominal_atomic_percent": {"Al": 6.55, "O": 67.27, "Ta": 10.15, "Ti": 16.04}, "how_its_cells_were_made": "The learned potential PET-MAD-S 1.6 cooled 6 melts of about 100 atoms (starting temperature 3800 to 4200 K) at 84 to 93 K/ps, with its pressure corrected to DFT's, to 45% of their starting temperature, and then to 300 K in a few ps. VASP, in r²SCAN+rVV10 without spin, then relaxed each glass's atoms and volume at 0 K. Springs kept the hot anions from pairing. So fast a quench leaves more disorder than a real glass has, and the composition may really crystallise or unmix.", "cells": 6, "density": {"method": "The volume that VASP's r²SCAN+rVV10 gave after the learned potential's quench.", "known_error": "It was 4% from the measured density (root mean square) in 45 oxide glasses and dense films.", "g_per_cm3": 5.32}, "thermal_conductivity": {"method": "Calculated by the harmonic theory of Allen and Feldman, in r²SCAN+rVV10 without spin, by our plane-wave PAW DFT code. That relaxed each cell's atoms again at its volume, to 0.003 eV/Å, and found its force constants by perturbation theory, at 500 eV and Γ. They were interpolated to 4×4×4 wavevectors, with the long-ranged forces of the Born charges. A mode's diffusivity sums its couplings to the others by the heat flux, and we gave that sum's delta function a Gaussian's standard deviation of 1.2 to 1.3 meV, which is four spacings of the lower half of the modes. The modes have Bose–Einstein statistics, and the structure is frozen at every temperature. Anharmonicity, the long free paths of sound waves, any electrons' heat and a film's interfaces are left out.", "known_error": "It usually reads low, and it failed its check on films. For about 55 bulk oxide glasses at room temperature, it gave a median 0.8 of the measured value, and 0.65 to 1.1 for eight in ten. About a quarter of those were measured as diffusivities, which we multiplied by our own heat capacities. For 19 oxide and nitride films the median was 0.8 too, but that range was 0.5 to 1.6, and it predicted the changes between one laboratory's films no better than assuming none. In–Zn and In–Ga–Zn oxides read 0.45 to 0.75, and no oxide of Hf or Zr could be checked. Other temperatures are nearly unchecked, and the cold values can be much lower still, as Si₃N₄'s was at 100 K.", "numerical_tests": "In tests on three to fourteen oxide cells each, other k-points, a higher cutoff or HSE06 moved the value at 300 K by under 2%. Twice the atoms moved Al₂O₃'s by 2%, and SiO₂'s by −1 ± 8%. VASP's force constants, with our own sum, agreed within 3% in two cells.", "cautions": ["Some of these results are doubtful; see the notes after them."], "at_300_k_w_per_m_k": 0.925, "its_standard_error_over_the_cells": 0.02, "by_cell_at_300_k_w_per_m_k": {"1": 0.969, "2": 0.971, "3": 0.943, "4": 0.865, "5": 0.9, "6": 0.901}, "thermal_diffusivity_at_300_k_mm2_per_s": 0.377, "by_temperature_w_per_m_k": {"100 K": 0.408, "150 K": 0.597, "200 K": 0.74, "250 K": 0.847, "300 K": 0.925, "400 K": 1.03, "500 K": 1.09, "600 K": 1.12}, "notes_on_the_results": {"cautions": ["In cell 6, some interpolated modes away from Γ are imaginary, and are left out."]}}, "minimum_thermal_conductivity": {"method": "Cahill and Pohl's formula, for comparison, with the speeds of sound from Voigt's averages of VASP's r²SCAN+rVV10 elastic constants. For those a learned potential proposed how the ions follow a strain.", "known_error": "For about 75 oxides and nitrides, the value at 300 K was a median 1.0 times the measured one, and 0.7 to 1.6 for eight in ten. Such cells' Young's moduli average about a fifth under the measured ones, so the speeds are probably a tenth low.", "longitudinal_and_transverse_speeds_km_per_s": [5.2, 2.86], "at_300_k_w_per_m_k": 1.0, "at_high_temperature_w_per_m_k": 1.2}, "thermodynamics": {"method": "Our harmonic sums over the same r²SCAN+rVV10 modes of our DFT code, at constant volume.", "known_error": "They weren't checked against measurements. They leave out anharmonicity, expansion, the glass transition and the configurational entropy.", "heat_capacity_j_per_g_k": {"100 K": 0.171, "150 K": 0.27, "200 K": 0.351, "250 K": 0.413, "300 K": 0.461, "400 K": 0.524, "500 K": 0.561, "600 K": 0.584}, "vibrational_entropy_at_300_k_j_per_k_and_mole_of_atoms": 17.5, "zero_point_energy_mev_per_atom": 76.9}, "vibrations": {"method": "Our sums over the same harmonic r²SCAN+rVV10 modes and Allen–Feldman diffusivities of our DFT code, with the cells pooled. A participation ratio is 1 where all atoms share a mode's energy equally.", "known_error": "They weren't checked against measurements. In four cells of various glasses, VASP's wavenumbers agreed within about 5 cm⁻¹ (root mean square). So small a cell describes the lowest band poorly, and overstates a localised mode's participation ratio.", "columns": ["per cent of the modes", "their mean diffusivity in mm²/s", "per cent of the conductivity at 300 K", "their mean participation ratio at Γ", "per cent of the infrared intensity at Γ, by the Born charges of every cell"], "by_wavenumber_per_cm": {"0 to 100": [6.9, 0.622, 15.8, 0.2, 0.7], "100 to 200": [14.7, 0.415, 21.6, 0.36, 4.0], "200 to 300": [16.7, 0.389, 21.4, 0.45, 10.5], "300 to 400": [14.7, 0.355, 15.5, 0.43, 17.5], "400 to 500": [13.2, 0.31, 10.5, 0.38, 16.2], "500 to 600": [11.1, 0.271, 6.5, 0.32, 18.5], "600 to 700": [8.7, 0.262, 4.0, 0.29, 16.5], "700 to 800": [5.6, 0.307, 2.4, 0.27, 8.4], "800 to 900": [5.2, 0.318, 1.8, 0.2, 5.1], "900 to 1000": [3.0, 0.21, 0.5, 0.12, 2.4], "1000 to 1100": [0.2, 0.078, 0.0, 0.03, 0.3]}}, "dielectric_response": {"method": "Perturbation theory in r²SCAN+rVV10 by our DFT code, on a shifted 2×2×2 mesh, with the ions' part from the harmonic modes at Γ. One soft mode can dominate that part in a cell, so these are medians over every cell.", "known_error": "These weren't themselves checked against measurements. In 356 oxide cells both constants were a median 2% above those of a method in VASP, whose static constant erred by about 25% against measured oxides. That one was 1.6 to 1.8 times too high for five of nine films with much La or Zr, and only 0.4 to 0.6 of the four highest measured constants, those of Nb₂O₅, SrTa₂O₆, LaLuO₃ and a bismuth borate.", "electronic_dielectric_constant": 4.55, "static_dielectric_constant": 21.5, "mean_born_charges_e": {"Al": 3.34, "O": -2.41, "Ta": 6.07, "Ti": 4.92}}, "run_times": ["r²SCAN+rVV10 relaxation, perturbation theory with a field and Allen–Feldman sums in our DFT code, 6 runs (98 to 104 atoms): 435 to 605 s each on 16 vCPUs (AMD EPYC)."]}